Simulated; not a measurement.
{"formula": "Rb3PdF5", "space_group": "P4/mbm", "property": "phonon spectrum", "method": {"name": "harmonic phonons by finite displacements in r²SCAN", "program": "Our DFT code for the forces and phonopy 4.13 for the interpolation, with our own scripts for the force constants and sums", "known_error": "In our tests of r²SCAN, 11 of 136 crystals with a measured structure had an imaginary mode, and in 7 crystals whose lowest mode was at 20i to 73i cm⁻¹, VASP's lay within 9 cm⁻¹ of it."}, "notes": ["The force constants are from frozen waves at 6 distinct wavevectors, on a superlattice that is at least 12 Å across.", "The LO–TO splitting is from Born charges and ε∞ found by perturbation theory in our DFT code with r²SCAN.", "The optical frequencies at Γ are without the shift of the longitudinal modes.", "The zone's boundary is listed only where a wave doubles the cell.", "The dispersion's lines are in the reciprocal axes of the conventional cell, and run from Γ up to the wave that doubles the primitive cell. A point with * is interpolated, which is least sure for the lowest branches, and can make a real mode imaginary. At ζ = 0 the longitudinal modes have their shift for that direction.", "A negative frequency is an imaginary one.", "The remaining notes are on the crystal's structure and ground state.", "In our tests on compounds of Rh, Ir, Pd, Pt or Au with oxygen or a halogen, the gap in r²SCAN was typically 30 to 50% narrower than HSE06's, which may itself be too wide."], "caution": "Some of these results are doubtful; see the notes after them.", "values": {"has_imaginary_modes": true, "most_imaginary_frequency_cm-1": -63, "most_imaginary_at": "M", "highest_frequency_cm-1": 572, "optical_frequencies_at_gamma_cm-1": [-60, -59, 53, 53, 56, 56, 67, 67, 70, 73, 76, 76, 81, 84, 84, 85, 87, 87, 88, 93, 98, 98, 101, 107, 110, 110, 127, 128, 128, 175, 185, 200, 200, 209, 209, 227, 229, 234, 234, 238, 238, 255, 255, 479, 479, 527, 529, 531, 533, 541, 541], "highest_longitudinal_frequency_at_gamma_cm-1": 572, "frequencies_at_zone_boundary_cm-1": {"M": [-63, -63, 25, 25, 44, 44, 48, 48, 54, 54, 68, 68, 68, 68, 78, 78, 83, 83, 91, 91, 97, 97, 105, 105, 107, 107, 111, 111, 112, 112, 120, 120, 178, 178, 202, 202, 214, 214, 231, 231, 234, 234, 252, 252, 257, 257, 479, 479, 529, 529, 532, 532, 547, 547], "X": [-61, -61, 27, 27, 41, 41, 55, 55, 60, 60, 68, 68, 70, 70, 83, 83, 85, 85, 86, 86, 91, 91, 98, 98, 100, 100, 114, 114, 115, 115, 126, 126, 179, 179, 205, 205, 214, 214, 233, 233, 234, 234, 242, 242, 257, 257, 479, 479, 527, 527, 532, 532, 552, 552], "Z": [-43, 22, 34, 34, 42, 42, 46, 53, 53, 58, 58, 63, 67, 74, 74, 78, 78, 81, 84, 86, 97, 97, 100, 105, 105, 105, 111, 111, 123, 133, 136, 143, 176, 181, 201, 201, 218, 221, 221, 226, 226, 236, 237, 244, 253, 253, 485, 485, 527, 528, 532, 533, 533, 572], "A": [-28, -28, 22, 22, 50, 50, 58, 58, 71, 71, 72, 72, 73, 73, 74, 74, 78, 78, 89, 89, 101, 101, 101, 101, 102, 102, 104, 104, 120, 120, 134, 134, 173, 173, 205, 205, 219, 219, 220, 220, 225, 225, 248, 248, 256, 256, 486, 486, 526, 526, 535, 535, 544, 544], "R": [-17, -17, 27, 27, 49, 49, 49, 49, 53, 53, 62, 62, 70, 70, 80, 80, 88, 88, 90, 90, 96, 96, 102, 102, 104, 104, 117, 117, 124, 124, 125, 125, 178, 178, 210, 210, 218, 218, 219, 219, 226, 226, 243, 243, 256, 256, 486, 486, 525, 525, 536, 536, 547, 547]}, "dispersion_cm-1": {"(ζ, 0, 0)": {"ζ = 0": [-60, -59, 0, 0, 0, 53, 55, 56, 64, 67, 67, 70, 73, 76, 76, 81, 84, 84, 85, 87, 88, 89, 93, 98, 98, 101, 107, 110, 124, 127, 128, 128, 175, 185, 200, 208, 209, 227, 229, 234, 234, 236, 238, 240, 255, 260, 479, 479, 527, 529, 531, 533, 541, 562], "ζ = 1/4*": [-61, -60, 12, 22, 33, 47, 52, 55, 58, 64, 65, 69, 74, 76, 79, 82, 84, 84, 86, 87, 87, 92, 96, 100, 102, 105, 105, 106, 123, 124, 125, 127, 176, 183, 202, 207, 211, 222, 228, 234, 234, 237, 240, 241, 256, 259, 479, 479, 527, 528, 531, 532, 545, 559], "ζ = 11/24*": [-61, -61, 24, 30, 38, 43, 53, 57, 59, 61, 67, 69, 69, 70, 83, 83, 84, 85, 86, 87, 90, 92, 97, 98, 99, 100, 113, 114, 116, 117, 126, 126, 179, 180, 205, 206, 214, 215, 232, 234, 234, 234, 242, 242, 257, 258, 479, 479, 527, 527, 532, 532, 551, 553], "ζ = 1/2": [-61, -61, 27, 27, 41, 41, 55, 55, 60, 60, 68, 68, 70, 70, 83, 83, 85, 85, 86, 86, 91, 91, 98, 98, 100, 100, 114, 114, 115, 115, 126, 126, 179, 179, 205, 205, 214, 214, 233, 233, 234, 234, 242, 242, 257, 257, 479, 479, 527, 527, 532, 532, 552, 552]}, "(ζ, ζ, 0)": {"ζ = 0": [-60, -59, 0, 0, 0, 53, 55, 56, 64, 67, 67, 70, 73, 76, 76, 81, 84, 84, 85, 87, 88, 89, 93, 98, 98, 101, 107, 110, 124, 127, 128, 128, 175, 185, 200, 208, 209, 227, 229, 234, 234, 236, 238, 240, 255, 260, 479, 479, 527, 529, 531, 533, 541, 562], "ζ = 1/4*": [-62, -61, 15, 26, 41, 47, 51, 53, 58, 58, 65, 68, 69, 71, 78, 82, 83, 83, 89, 93, 94, 95, 97, 97, 99, 107, 107, 109, 117, 121, 123, 126, 177, 182, 201, 207, 212, 219, 228, 234, 234, 234, 244, 245, 256, 260, 479, 479, 527, 529, 531, 532, 544, 556], "ζ = 1/2": [-63, -63, 25, 25, 44, 44, 48, 48, 54, 54, 68, 68, 68, 68, 78, 78, 83, 83, 91, 91, 97, 97, 105, 105, 107, 107, 111, 111, 112, 112, 120, 120, 178, 178, 202, 202, 214, 214, 231, 231, 234, 234, 252, 252, 257, 257, 479, 479, 529, 529, 532, 532, 547, 547]}, "(0, 0, ζ)": {"ζ = 0": [-59, 0, 0, 0, 35, 53, 53, 56, 56, 67, 67, 70, 73, 76, 76, 81, 84, 84, 86, 87, 87, 88, 93, 98, 98, 101, 107, 110, 110, 128, 128, 163, 175, 185, 200, 200, 209, 209, 227, 229, 234, 238, 238, 239, 255, 255, 479, 479, 527, 529, 531, 541, 541, 572], "ζ = 1/4*": [-54, 17, 17, 38, 47, 50, 53, 53, 54, 54, 59, 59, 75, 75, 76, 76, 83, 83, 86, 90, 91, 91, 91, 99, 99, 101, 112, 112, 120, 132, 133, 151, 176, 183, 200, 200, 213, 213, 221, 232, 233, 233, 238, 240, 254, 254, 482, 482, 528, 528, 531, 537, 537, 572], "ζ = 1/2": [-43, 22, 34, 34, 42, 42, 46, 53, 53, 58, 58, 63, 67, 74, 74, 78, 78, 81, 84, 86, 97, 97, 100, 105, 105, 105, 111, 111, 123, 133, 136, 143, 176, 181, 201, 201, 218, 221, 221, 226, 226, 236, 237, 244, 253, 253, 485, 485, 527, 528, 532, 533, 533, 572]}}, "density_of_states": {"bin_width_cm-1": 40, "percent_of_modes": [5, 21, 25, 6, 4, 15, 7, 0, 0, 0, 0, 1, 3, 11, 0], "percent_imaginary": 3.3}, "mean_frequency_cm-1": null, "zero_point_energy_meV_per_atom": null, "vibrational_entropy_J_per_K_mol_atoms": null, "isochoric_heat_capacity_J_per_K_mol_atoms": null}, "structure": {"cell": {"a": 7.404, "c": 6.423}, "sites": [["Rb", "2a", 0, 0, 0], ["Rb", "4h", 0.1724, 0.6724, 0.5], ["Pd", "2d", 0, 0.5, 0], ["F", "2b", 0, 0, 0.5], ["F", "8k", 0.3652, 0.8652, 0.2119]], "relaxed_in": "r²SCAN", "starting_structure": "a calculated one from the Materials Project"}, "ground_state": {"method": "r²SCAN", "program": "our DFT code", "energy_above_hull_meV_per_atom": 8, "magnetic_order": "none"}, "notes_on_the_results": {"notes": ["There are imaginary modes at 6 of the 6 wavevectors that were calculated. The lowest calculated mode is 63i cm⁻¹ at M. It has 63% of its kinetic energy on F and 37% on Rb, and moves the atoms mostly along c. F moves furthest. So the crystal would distort at 0 K, unless zero-point motion prevents it. Heat can make such a structure stable, which harmonic phonons can't show.", "The sums over the modes don't count as values, since they need every mode to be real. With every imaginary mode, which is 3.3% of all, taken as a real one of the same size, the sums over the zone give a mean frequency of 182 cm⁻¹, a zero-point energy of 33.9 meV per atom, and at 298 K an entropy of 37.9 and a heat capacity of 22.7 J/(K·mol of atoms). The lowest gap in the spectrum runs from 163 to 173 cm⁻¹."]}, "run_times": {"this_property": ["Our DFT code, r²SCAN single point (18 atoms, 64 k-points): 16 s on 4 vCPUs (AMD EPYC).", "Our DFT code, r²SCAN single point, 42 runs: from 7 s (18 atoms, 64 k-points) to 85 s (36 atoms, 32 k-points) on 16 vCPUs, summing to 15 min.", "Our DFT code, r²SCAN DFPT permittivity and Born charges with their ground state (18 atoms, 48 k-points, further k-points of its own for the field's response): 16 s on 16 vCPUs (AMD EPYC).", "phonopy, phonon spectrum and thermal properties from given force constants (18 atoms): 4 s on 4 vCPUs (Intel Xeon).", "phonopy, phonon density of states from given force constants (18 atoms): 3 s on 4 vCPUs (Intel Xeon).", "phonopy, phonon dispersion from given force constants (18 atoms): 2 s on 4 vCPUs (Intel Xeon).", "Together these used 4.0 vCPU-hours."]}}